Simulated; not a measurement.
{"formula": "Ba2MgNpO6", "space_group": "Fm-3m", "property": "magnetic ground state among collinear orders", "method": {"name": "r²SCAN+U (U = 1 eV on Np)", "program": "dft", "known_error": "Our tests don't give its error for the magnetic order of a compound of Np or Pu, and it can choose the wrong order, or give one to a crystal that really has none."}, "notes": ["The moments are spins alone, and a site's is that within a sphere whose radius is about 0.4 of its atom's shortest bond.", "The values with spin–orbit coupling rest on a further run, with no atom moved and the spins started along c. All the others leave it out. A small change in an actinide's spin doesn't show that the coupling matters little.", "The moments on neptunium are the spins alone, without the orbital moment, which opposes the spin and is usually as large or larger. The real moments on neptunium, and their order, may be quite different, or they may vanish.", "With spin–orbit coupling a gap in r²SCAN+U is usually too narrow, so it needn't be nearer the real one than the gap without."], "caution": "Some of these results are doubtful; see the notes after them.", "structure": {"cell": {"a": 8.357}, "sites": [["Ba", "8c", 0.25, 0.25, 0.25], ["Mg", "4a", 0, 0, 0], ["Np", "4b", 0.5, 0.5, 0.5], ["O", "24e", 0.2528, 0, 0]], "relaxed_in": "r²SCAN+U (U = 1 eV on Np)", "starting_structure": "a calculated one from the Alexandria database"}, "values": {"magnetic_order": "antiferromagnetic", "kind_of_order_is_decided_in_this_method": true, "net_moment_μB_per_formula_unit": 0.0, "site_moments_μB": {"Np": [1.04, -1.04], "O": [0.05, -0.05]}, "with_spin_orbit": {"sizes_of_spin_moments_μB": {"Np": 0.97}}, "without_it_on_the_same_k_points": {"sizes_of_spin_moments_μB": {"Np": 1.04}}, "list_of_orders": [{"order": "the ground state's order (spins opposed in 2/3 of the Np–Np pairs at 5.91 Å)", "energy_meV_per_magnetic_atom": -1.0}, {"order": "spins opposed in half of the Np–Np pairs at 5.91 Å", "energy_meV_per_magnetic_atom": -0.8}, {"order": "parallel spins", "energy_meV_per_magnetic_atom": 0}, {"order": "no moments", "energy_meV_per_magnetic_atom": 903}]}, "ground_state": {"method": "r²SCAN+U", "program": "dft", "energy_above_hull_meV_per_atom": 0}, "notes_on_the_results": {"notes": ["By their coarse meshes of k-points, the list's energies can be several meV off.", "Spins are opposed in 2/3 of the Np–Np pairs at 5.91 Å and in none at 8.36 Å. The spins form alternating (100) layers, 4.2 Å apart.", "This is the lowest state found from four collinear starts. The list's distances and energies, per Np, are from rougher runs with fewer k-points, on the structure relaxed from parallel spins. With the full k-points, and relaxed only where that promised a gain, this state lies 1.2 meV per Np below parallel spins. Relaxing this order promised next to no gain, so its structure is the one to which the parallel start relaxed. In the list, the state at +903 is a metal.", "The electrons with a U may settle in several states, and this is the lowest that a search found in this cell."]}}